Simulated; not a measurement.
{"material": "amorphous SiO₂/largely crystalline HfO₂ with an oxide layer of 50% V and 50% Y, at 3.6×10¹⁴ cations/cm²", "family": "thinner and thicker dipole layers between amorphous silica and largely crystalline hafnia", "design": {"dopant": "V", "codopant": "Y", "share": 50, "cations": 4}, "added_cations_1e14_per_cm2": {"V": 1.81, "Y": 1.81}, "method": "Learned potentials made this structure. NEP89 quenched the two films, and PET-MAD relaxed them, and then, with every mass set to 25 u, melted the middle of the stack at 5000 K, held it at 3200 K for 4.5 ps, cooled it to 1400 K in 9 ps and then to 100 K, and relaxed it. r²SCAN at 500 eV (PAW, Γ point, dipole correction) then relaxed it for up to 12 steps, towards 0.12 eV/Å. Atoms tagged 0 stayed where the potentials put them, and those tagged 2 moved as one body. The undoped stacks' and crystalline oxides' values were calculated beforehand in the DFT code, with the same PAW files. A threshold shift is the vacuum step of a blank, which is the same stack with a layer of HfO₂, less this stack's. The blank's layer has as many cations as this one. What HSE06 adds to the blank is taken from a blank with eight. No cell was tested for whether bonds still join the silica to the hafnia.", "check_against_measurements": "At this dose the method failed its check. With La, Al and Y, mean shifts from the blank were 0.165 V off, where predicting no shift gives 0.166, though the three came out in the measured order. From the stack with no layer, which wasn't the check's zero, they were 0.05 V off. The measured values were interpolated or scaled from other doses, and the other elements and quantities are unchecked at this one. No measured shift was compared for V. Measured with Y alone, in other stacks: −0.14 V for 0.1 nm of its oxide, and −0.22 V for 0.7 nm (Zheng et al., IEEE Transactions on Electron Devices, 2022).", "limits": "There is no silicon channel, gate metal or fixed charge, and the layer was put at the interface by hand. The potentials have no explicit long-range electrostatics. PET-MAD's energies favour large dipoles more than r²SCAN's do, so it probably exaggerates differences between layers. The slab's free faces can set its gap. The melt's height is fixed by an assumed volume for each oxide, which the added thickness mostly repeats.", "note": "This is one small glass. Its step scatters from glass to glass by 0.6 to 1.2 V, depending on the layer, so only the mean of many is a prediction. A state's shares are as the DFT code divides it among the atoms, and another division would give other shares.", "zero_of_the_shifts": "The blank only adds HfO₂ to HfO₂, which should shift nothing, yet its vacuum step lies 0.21 ± 0.05 V from that of the stack with no layer, for an unknown cause. So the zero of these shifts is unsure by about that much, and those from the blank were mostly more negative than the measured ones. This layer's mean shift is negative from the blank and positive from the stack with no layer, so the calculation doesn't show which way it moves a threshold.", "threshold_shift_of_all_cells_V": {"mean": -0.202, "standard_error": 0.075, "cells": 128, "mean_from_the_stack_with_no_layer": 0.011}, "r2SCAN": {"vacuum_step_hafnia_less_silica_eV": -0.314, "slab_gap_eV": 2.34, "highest_filled_state_shares": {"Si": 0.0, "O": 0.95, "Hf": 0.05, "V": 0.0, "Y": 0.0}, "lowest_empty_state_shares": {"Si": 0.01, "O": 0.29, "Hf": 0.02, "V": 0.67, "Y": 0.01}, "threshold_shift_V": -1.85, "largest_force_left_eV_per_angstrom": 0.112, "dopants": {"V": {"effective_coordination_number": 3.77, "oxygen_bond_angstrom": 1.707, "share_of_its_oxygens_on_Si": 0.38, "share_of_its_oxygens_on_Hf": 0.38}, "Y": {"effective_coordination_number": 5.87, "oxygen_bond_angstrom": 2.305, "share_of_its_oxygens_on_Si": 0.58, "share_of_its_oxygens_on_Hf": 0.58}}, "Si_O_Si_bridges": 43, "oxygens_on_one_Si": 10, "O_O_bonds": 0}, "structure_from_the_learned_potentials": {"cell_angstrom": [10.5, 10.5, 28.0], "elements": "Si Si O O Si O Si O O O O O Si O O O Si O O O O Si O O Si O O O O O Si O O O O O O Si O O Si O O O Si O O O O O O Si O Si O O O Si O Si Si O Si Si Si Si Si O Si O Si O O O O Hf O Hf O O Hf O O Hf Hf Hf O Hf Hf O Hf O O O O O O O O Hf Hf O O O Hf Hf O Hf O O O O O Hf O O Hf Hf O O O Hf O O O O O Hf O O O Hf Hf O O O O Hf Hf Hf O O O O V Y O O V O Y O O O O O", "tags": "111011001010100101001111001110011000111011100111001000000111101000000110222122221111121121111222212122212212221121122211112111211122212211212121111111111111", "positions_angstrom": [[9.452, 7.141, 11.427], [10.21, 4.282, 11.366], [9.772, 7.527, 9.911], [8.092, 8.083, 7.75], [0.248, 2.927, 9.05], [9.521, 2.075, 17.048], [3.524, 4.917, 7.775], [3.116, 3.634, 6.831], [1.468, 9.668, 10.231], [4.098, 6.416, 5.284], [4.181, 3.34, 11.368], [0.769, 2.7, 5.854], [2.175, 7.287, 14.318], [2.774, 8.664, 6.254], [2.64, 6.227, 7.416], [7.752, 1.546, 9.584], [5.498, 5.743, 5.916], [0.554, 4.264, 9.959], [1.29, 6.825, 5.328], [4.812, 10.078, 5.848], [3.783, 8.576, 10.5], [4.5, 4.756, 10.633], [10.275, 5.842, 12.03], [3.431, 0.763, 10.673], [6.309, 0.128, 6.042], [5.06, 5.32, 7.422], [5.392, 8.186, 12.516], [4.133, 6.077, 11.479], [3.517, 4.676, 9.35], [6.863, 2.955, 7.485], [2.055, 2.389, 6.811], [5.264, 2.013, 9.389], [2.729, 7.763, 12.84], [10.346, 6.828, 7.669], [1.585, 2.335, 8.369], [8.13, 5.674, 8.763], [2.372, 5.706, 14.577], [8.874, 1.164, 10.631], [5.612, 1.264, 12.017], [6.619, 6.899, 5.86], [0.24, 9.792, 11.291], [10.225, 1.968, 10.233], [7.842, 8.817, 13.688], [3.594, 10.123, 8.283], [2.75, 7.057, 6.023], [8.644, 4.156, 10.879], [6.087, 4.858, 10.259], [7.904, 6.601, 11.317], [6.418, 1.572, 5.283], [9.166, 7.465, 5.428], [9.359, 10.135, 10.488], [3.431, 10.082, 6.676], [10.021, 4.987, 5.917], [7.791, 7.989, 6.142], [2.642, 0.963, 6.313], [6.151, 4.342, 5.308], [6.517, 0.387, 7.627], [4.023, 7.661, 11.833], [10.199, 8.407, 12.138], [3.067, 9.9, 9.864], [4.61, 1.848, 10.873], [9.66, 3.036, 7.838], [7.621, 5.294, 10.303], [9.029, 7.041, 8.589], [10.364, 6.546, 6.058], [6.956, 3.012, 5.852], [6.589, 1.735, 8.512], [8.534, 3.008, 5.456], [9.867, 3.431, 6.263], [0.192, 3.474, 12.669], [6.28, 8.543, 13.855], [7.341, 9.453, 5.589], [5.962, 7.365, 22.711], [8.354, 9.114, 20.704], [3.154, 0.364, 22.659], [1.253, 1.886, 13.878], [5.633, 2.115, 20.9], [9.771, 0.361, 21.189], [5.961, 0.365, 22.712], [3.104, 9.116, 20.702], [0.27, 7.604, 17.49], [9.544, 0.475, 19.02], [4.252, 3.804, 19.071], [3.464, 2.016, 18.392], [3.602, 4.314, 15.544], [7.105, 9.114, 22.289], [2.356, 4.326, 17.233], [0.433, 3.592, 17.268], [4.52, 7.365, 21.185], [8.124, 5.51, 14.896], [3.166, 9.069, 18.575], [2.812, 3.032, 14.302], [2.864, 8.275, 15.376], [5.633, 5.614, 20.899], [3.104, 2.116, 20.702], [0.712, 0.361, 22.715], [3.104, 5.618, 20.702], [4.546, 5.77, 16.768], [8.402, 3.865, 22.663], [8.297, 2.033, 18.644], [1.857, 5.612, 22.29], [5.961, 3.866, 22.713], [0.382, 9.113, 20.902], [4.388, 2.534, 16.616], [7.107, 5.614, 22.29], [1.857, 2.112, 22.289], [1.504, 1.902, 17.962], [7.106, 2.113, 22.29], [0.712, 3.862, 22.717], [3.152, 3.864, 22.658], [9.585, 7.194, 18.99], [4.396, 7.491, 19.053], [8.354, 2.116, 20.705], [8.495, 5.508, 18.471], [0.441, 0.644, 15.264], [3.154, 7.365, 22.661], [9.769, 7.362, 21.19], [4.521, 3.865, 21.185], [4.197, 0.319, 19.15], [9.662, 3.846, 19.021], [7.438, 3.812, 17.679], [3.571, 5.699, 18.426], [0.382, 5.612, 20.903], [6.982, 1.746, 14.677], [0.413, 3.424, 15.306], [2.115, 7.064, 17.99], [0.381, 2.113, 20.904], [3.655, 10.063, 15.128], [6.758, 1.264, 17.738], [1.191, 9.351, 18.296], [0.713, 7.362, 22.714], [1.858, 9.111, 22.288], [9.77, 3.862, 21.19], [10.087, 5.576, 16.986], [8.403, 7.365, 22.664], [8.403, 0.363, 22.662], [3.265, 10.461, 17.001], [6.367, 2.62, 16.369], [4.521, 0.366, 21.186], [0.165, 0.344, 17.315], [5.632, 9.115, 20.899], [9.83, 9.093, 16.5], [8.354, 5.616, 20.704], [7.217, 6.404, 17.213], [6.662, 5.851, 15.654], [10.334, 5.231, 14.385], [6.803, 3.585, 12.755], [2.731, 0.523, 13.781], [6.921, 2.027, 12.961], [5.521, 9.727, 14.638], [9.842, 9.401, 14.276], [8.405, 1.456, 12.152], [0.538, 7.431, 14.562], [5.747, 4.327, 15.227], [0.399, 0.259, 12.573], [6.032, 7.174, 14.778]]}, "structure_after_r2SCAN": {"cell_angstrom": [10.5, 10.5, 28.0], "elements": "Si Si O O Si O Si O O O O O Si O O O Si O O O O Si O O Si O O O O O Si O O O O O O Si O O Si O O O Si O O O O O O Si O Si O O O Si O Si Si O Si Si Si Si Si O Si O Si O O O O Hf O Hf O O Hf O O Hf Hf Hf O Hf Hf O Hf O O O O O O O O Hf Hf O O O Hf Hf O Hf O O O O O Hf O O Hf Hf O O O Hf O O O O O Hf O O O Hf Hf O O O O Hf Hf Hf O O O O V Y O O V O Y O O O O O", "tags": "111011001010100101001111001110011000111011100111001000000111101000000110222122221111121121111222212122212212221121122211112111211122212211212121111111111111", "positions_angstrom": [[9.435, 7.12, 11.431], [10.21, 4.275, 11.338], [9.76, 7.515, 9.916], [8.092, 8.083, 7.75], [0.25, 2.925, 9.042], [9.546, 1.866, 16.928], [3.524, 4.917, 7.775], [3.116, 3.634, 6.831], [1.471, 9.627, 10.166], [4.098, 6.416, 5.284], [4.193, 3.318, 11.352], [0.769, 2.7, 5.854], [2.234, 7.214, 14.273], [2.774, 8.664, 6.254], [2.64, 6.227, 7.416], [7.758, 1.539, 9.573], [5.498, 5.743, 5.916], [0.544, 4.272, 9.926], [1.29, 6.825, 5.328], [4.812, 10.078, 5.848], [3.792, 8.561, 10.468], [4.515, 4.733, 10.619], [10.272, 5.823, 12.009], [3.404, 0.757, 10.657], [6.309, 0.128, 6.042], [5.06, 5.32, 7.422], [5.352, 8.227, 12.507], [4.194, 6.068, 11.456], [3.517, 4.666, 9.346], [6.863, 2.955, 7.485], [2.055, 2.389, 6.811], [5.254, 2.0, 9.369], [2.694, 7.695, 12.765], [10.346, 6.828, 7.669], [1.585, 2.335, 8.369], [8.13, 5.674, 8.763], [2.408, 5.622, 14.49], [8.894, 1.13, 10.594], [5.626, 1.204, 11.96], [6.619, 6.899, 5.86], [0.251, 9.747, 11.232], [10.236, 1.948, 10.207], [7.857, 8.73, 13.59], [3.594, 10.123, 8.283], [2.75, 7.057, 6.023], [8.647, 4.138, 10.859], [6.097, 4.812, 10.225], [7.891, 6.578, 11.308], [6.418, 1.572, 5.283], [9.166, 7.465, 5.428], [9.375, 10.102, 10.426], [3.431, 10.082, 6.676], [10.021, 4.987, 5.917], [7.791, 7.989, 6.142], [2.642, 0.963, 6.313], [6.151, 4.342, 5.308], [6.517, 0.387, 7.627], [4.02, 7.648, 11.804], [10.222, 8.382, 12.109], [3.07, 9.884, 9.851], [4.603, 1.824, 10.855], [9.66, 3.036, 7.838], [7.621, 5.274, 10.294], [9.029, 7.041, 8.589], [10.364, 6.546, 6.058], [6.956, 3.012, 5.852], [6.589, 1.735, 8.512], [8.534, 3.008, 5.456], [9.867, 3.431, 6.263], [0.222, 3.44, 12.602], [6.299, 8.477, 13.83], [7.341, 9.453, 5.589], [5.946, 7.123, 22.578], [8.338, 8.872, 20.57], [3.139, 0.122, 22.525], [1.283, 1.788, 13.791], [5.617, 1.873, 20.766], [9.755, 0.119, 21.056], [5.946, 0.124, 22.578], [3.089, 8.874, 20.568], [0.25, 7.427, 17.36], [9.558, 0.261, 18.889], [4.241, 3.57, 18.925], [3.464, 1.769, 18.283], [3.618, 4.17, 15.43], [7.09, 8.872, 22.155], [2.338, 4.164, 17.069], [0.429, 3.399, 17.161], [4.504, 7.123, 21.051], [8.192, 5.4, 14.705], [3.137, 8.83, 18.477], [2.836, 2.96, 14.107], [3.016, 8.187, 15.279], [5.617, 5.372, 20.766], [3.088, 1.874, 20.568], [0.697, 0.12, 22.581], [3.088, 5.376, 20.569], [4.53, 5.587, 16.663], [8.387, 3.624, 22.53], [8.309, 1.797, 18.511], [1.842, 5.37, 22.156], [5.946, 3.624, 22.579], [0.367, 8.872, 20.768], [4.363, 2.322, 16.455], [7.091, 5.372, 22.156], [1.842, 1.871, 22.156], [1.498, 1.773, 17.916], [7.091, 1.872, 22.156], [0.696, 3.621, 22.584], [3.137, 3.623, 22.524], [9.587, 6.965, 18.86], [4.367, 7.261, 18.93], [8.338, 1.874, 20.571], [8.496, 5.296, 18.354], [0.505, 0.505, 15.182], [3.138, 7.123, 22.527], [9.754, 7.12, 21.056], [4.505, 3.624, 21.052], [4.22, 0.063, 19.008], [9.661, 3.639, 18.888], [7.436, 3.608, 17.586], [3.541, 5.479, 18.299], [0.366, 5.371, 20.769], [7.022, 1.649, 14.59], [0.437, 3.247, 15.196], [2.091, 6.861, 17.837], [0.366, 1.871, 20.771], [3.707, 10.024, 15.108], [6.747, 1.066, 17.607], [1.165, 9.115, 18.234], [0.698, 7.121, 22.581], [1.843, 8.87, 22.155], [9.754, 3.62, 21.057], [10.087, 5.377, 16.842], [8.387, 7.123, 22.53], [8.387, 0.121, 22.528], [3.074, 10.358, 16.94], [6.347, 2.458, 16.29], [4.506, 0.124, 21.053], [0.251, 0.164, 17.232], [5.616, 8.874, 20.765], [9.834, 8.966, 16.414], [8.338, 5.375, 20.571], [7.264, 6.198, 17.043], [6.732, 5.697, 15.473], [10.435, 5.123, 14.352], [6.799, 3.518, 12.685], [2.785, 0.419, 13.732], [6.941, 1.962, 12.892], [5.596, 9.635, 14.705], [9.852, 9.327, 14.242], [8.444, 1.403, 12.121], [0.61, 7.372, 14.576], [5.801, 4.181, 15.128], [0.436, 0.233, 12.487], [6.069, 7.045, 14.651]]}, "run_times": ["melt and quench of 2 cells with the learned potential PET-MAD, 64 runs (156 atoms): 1,928 to 7,287 s each on 4 vCPUs (AMD EPYC, Intel Xeon).", "r²SCAN relaxation, 128 runs (156 atoms): 80 to 894 s each on 16 vCPUs (AMD EPYC, Intel Xeon).", "HSE06 single point, 4 runs (156 atoms): 507 to 569 s each on 16 vCPUs (AMD EPYC)."]}